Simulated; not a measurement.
{"formula": "As4S3", "space_group": "Pnma", "property": "relaxed structure and ground state", "method": {"name": "LAK", "program": "VASP 6.6.1", "in_general": "The crystal is relaxed with density functional theory in VASP, a plane-wave PAW code, using LAK, a meta-GGA functional, with spin. DFT starts from a learned potential's guess (PET-MAD or PET-OMat) where that lies near the starting structure, and from the starting structure too where the guess goes far. A few collinear magnetic orders are tried wherever a moment survives, and the relaxation keeps the starting symmetry unless such an order lowers it. All this is at 0 K, for perfectly ordered crystals, without zero-point energy, spin–orbit coupling, a Hubbard U or long-range dispersion forces. VASP gives the energies, forces and stresses, and our own optimiser moves the atoms and the cell, with the stress corrected for the finite cutoff.", "caveats": ["Another known form has the same space group, so a measurement may be of that."]}, "structure": {"cell": {"a": 9.378, "b": 8.367, "c": 10.551}, "sites": [["As", "4c", 0.011, 0.25, 0.065], ["As", "4c", 0.1543, 0.25, 0.5588], ["As", "8d", 0.1529, 0.5996, 0.7899], ["S", "4c", 0.3872, 0.25, 0.6151], ["S", "8d", 0.1636, 0.0474, 0.4175]], "relaxed_in": "LAK", "starting_structure": "a measured one from the Crystallography Open Database", "before_relaxation": {"space_group": "Pnma", "cell": {"a": 9.12, "b": 7.99, "c": 10.1}, "sites": [["As", "4c", 0.0188, 0.25, 0.0697], ["As", "4c", 0.1575, 0.25, 0.5587], ["As", "8d", 0.1466, 0.5966, 0.7838], ["S", "4c", 0.3921, 0.25, 0.617], ["S", "8d", 0.1674, 0.0402, 0.4149]]}}, "values": {"volume_Å3_per_atom": 29.56, "density_g_per_cm3": 3.18, "formation_energy_eV_per_atom": -0.158, "band_gap_eV": 2.51, "least_direct_gap_eV": 2.51, "magnetic_order": "none"}, "measured": ["Measured at an unlisted temperature: a = 9.120 Å, b = 7.990 Å and c = 10.100 Å (Journal of the Chemical Society A: Inorganic, Physical, Theoretical, page 1800, 1970; COD 9012835). The relaxed volume is 12.5% larger. In the measured cell, the relaxed fractional coordinates put every atom within 0.09 Å of its measured place."], "notes_on_the_results": {"notes": ["Relaxed As₄S₃: space group Pnma, 28 atoms in the primitive cell, 29.56 Å³ per atom, 3.18 g/cm³", "Neighbours: As1 has 1 S at 2.23 Å and 2 As at 2.51 Å. As2 has 3 S at 2.26 Å [AsS₃ trigonal pyramid]. As3 has 1 S at 2.23 Å and 2 As at 2.51 and 2.52 Å. S1 has 2 As at 2.23 and 2.26 Å (106° apart). S2 has 2 As at 2.23 and 2.26 Å (106° apart).", "The strongest bonds, judged by their lengths, form separate As₄S₃ groups, and the shortest contact between those is S–S at 3.62 Å.", "DFT ends in this structure both from the starting structure and from a learned potential's guess.", "Formation energy: −0.158 eV per atom, from grey As (space group R-3m) and orthorhombic S₈ (space group Fddd).", "Magnetism: no moments survive from a start with parallel spins.", "Band gap (LAK): 2.51 eV, direct, at Γ."]}, "run_times": {"this_calculation": ["VASP, LAK single point (28 atoms, 8 k-points, spin-polarised, light settings): 5.8 min on 16 vCPUs (AMD EPYC).", "VASP, LAK single point (28 atoms, 8 k-points, spin-polarised, light settings): 12 min on 4 vCPUs (Intel Xeon).", "The learned potential PET-OMat, finite-difference Hessian to precondition DFT's relaxation, 3 runs (28 atoms): 8 to 13 s each on 4 vCPUs (AMD EPYC), summing to 33 s.", "VASP, LAK relaxation, 3 runs (28 atoms): from 15 min (4 k-points, 9 steps) to 37 min (8 k-points, 11 steps) on 16 vCPUs (AMD EPYC), summing to 81 min.", "VASP, LAK single point with band energies (28 atoms, 3×3×3 k-mesh, bands at 51 k-points): 27 min on 16 vCPUs (AMD EPYC).", "Together these used 31 vCPU-hours."]}}